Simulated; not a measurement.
{"formula": "BiFe(BO3)2", "space_group": "R-3", "property": "phonon spectrum", "method": {"name": "harmonic phonons by finite displacements in r²SCAN+U", "program": "The DFT code for the forces and phonopy 4.13 for the interpolation, with our own scripts for the force constants and sums", "known_error": "In our tests of r²SCAN on magnetic insulators, mostly with a U, the highest optical frequency at Γ, without any longitudinal shift, was typically 1% from the measured one and at worst 35% (17 crystals), and the entropy, which lacks the spins' part, up to 22% too low (4)."}, "notes": ["The force constants are from frozen waves at 8 distinct wavevectors, on a superlattice that is at least 9 Å across.", "Its magnetic state has less symmetry than its space group, as has any distortion that comes with it, which can split modes, and where it makes two kinds of one named point, the softer is listed.", "The LO–TO splitting is from Born charges and ε∞ found by perturbation theory with PBEsol+U, on the crystal as relaxed in PBEsol+U, with a U of 3.5 eV on Fe, so the longitudinal modes and the highest frequency are less sure than the rest.", "The optical frequencies at Γ are without the shift of the longitudinal modes.", "On a superlattice under 10 Å across the displacements may be off by 5% or more, since it has few of the long waves on which they rest.", "The sums over the modes are given whether or not the crystal survives to each temperature, and leave out anharmonicity, thermal expansion and the spins' part.", "An instability between the calculated wavevectors could be missed, as could a weak one to a uniform strain.", "The Debye temperature is that of a Debye spectrum with the same mean frequency, and can lie far from the usual one, which rests on the sound waves.", "The dispersion's lines are in the reciprocal axes of the conventional cell, and run from Γ up to the wave that doubles the primitive cell. A point with * is interpolated, which is least sure for the lowest branches, and can make a real mode imaginary. At ζ = 0 the longitudinal modes have their shift for that direction. On a superlattice under 10 Å across, a low mode with * can be off by half or more, as one was in our test of HfVGe. The moments make some equivalent directions unlike. Each line is only one of those, and its indices don't say which.", "Wavevectors q are in the reciprocal axes of the conventional cell.", "The vibrations are calculated without spin–orbit coupling, which can shift them with such heavy atoms.", "The remaining notes are on the crystal's structure and ground state.", "In our tests on oxides, the gap in r²SCAN with a U missed measured ones by 0.5 eV on average, and was about as often too wide as too narrow.", "r²SCAN+U can choose the wrong magnetic order, or give one to a crystal that really has none."], "structure": {"cell": {"a": 4.875, "c": 15.823}, "sites": [["Bi", "3a", 0, 0, 0], ["Fe", "3b", 0, 0, 0.5], ["B", "6c", 0, 0, 0.2399], ["O", "18f", 0.0331, 0.4069, 0.9089]], "relaxed_in": "r²SCAN+U (U = 2.5 eV on Fe)", "starting_structure": "a calculated one, made by putting other elements into a structure from the Materials Project or the Crystallography Open Database and relaxing it with the learned potential PET-OMat"}, "values": {"has_imaginary_modes": false, "highest_frequency_cm-1": 1336, "optical_frequencies_at_gamma_cm-1": [116, 116, 126, 196, 197, 214, 215, 241, 268, 287, 294, 295, 357, 357, 446, 604, 604, 617, 618, 711, 736, 942, 945, 1208, 1208, 1236, 1236], "highest_longitudinal_frequency_at_gamma_cm-1": 1329, "frequencies_at_zone_boundary_cm-1": {"q = (0, 1/2, 1)": [51, 68, 77, 131, 145, 176, 208, 214, 233, 242, 253, 270, 281, 318, 337, 339, 372, 406, 587, 602, 607, 641, 723, 724, 939, 940, 1226, 1234, 1236, 1335], "q = (0, 0, 3/2)": [71, 71, 117, 117, 127, 169, 169, 177, 225, 256, 256, 270, 270, 290, 357, 357, 415, 437, 598, 598, 626, 626, 744, 757, 943, 946, 1215, 1215, 1229, 1229], "q = (1/2, 0, 1/2)": [74, 81, 101, 109, 145, 186, 192, 227, 239, 253, 255, 260, 268, 281, 354, 371, 374, 403, 582, 605, 617, 638, 718, 725, 937, 941, 1218, 1244, 1275, 1292]}, "dispersion_cm-1": {"(ζ, 0, 0)": {"ζ = 0": [0, 0, 0, 116, 126, 136, 197, 198, 214, 215, 241, 268, 287, 294, 357, 357, 417, 446, 604, 615, 617, 618, 711, 736, 942, 945, 1208, 1236, 1236, 1329], "ζ = 3/4*": [68, 74, 94, 123, 142, 166, 178, 211, 228, 243, 258, 282, 286, 311, 320, 360, 390, 416, 591, 611, 619, 624, 730, 735, 937, 941, 1223, 1233, 1254, 1271], "ζ = 3/2": [51, 68, 77, 131, 145, 176, 208, 214, 233, 242, 253, 270, 281, 318, 337, 339, 372, 406, 587, 602, 607, 641, 723, 724, 939, 940, 1226, 1234, 1236, 1335]}, "(ζ, ζ, 0)": {"ζ = 0": [0, 0, 0, 116, 126, 136, 197, 198, 214, 215, 241, 268, 287, 294, 357, 357, 417, 446, 604, 615, 617, 618, 711, 736, 942, 945, 1208, 1236, 1236, 1329], "ζ = 1/3*": [70, 81, 83, 130, 174, 185, 210, 229, 237, 246, 250, 266, 286, 304, 321, 348, 372, 387, 573, 608, 627, 629, 722, 722, 939, 939, 1229, 1234, 1271, 1304], "ζ = 1/2": [51, 68, 77, 131, 145, 176, 208, 214, 233, 242, 253, 270, 281, 318, 337, 339, 372, 406, 587, 602, 607, 641, 723, 724, 939, 940, 1226, 1234, 1236, 1335]}, "(0, 0, ζ)": {"ζ = 0": [0, 0, 0, 116, 116, 172, 196, 197, 214, 215, 263, 268, 294, 295, 357, 357, 413, 446, 604, 604, 617, 618, 736, 754, 943, 945, 1208, 1208, 1236, 1236], "ζ = 3/4*": [50, 50, 84, 116, 116, 175, 182, 182, 232, 233, 243, 282, 285, 286, 358, 358, 414, 442, 600, 601, 623, 623, 740, 756, 943, 946, 1211, 1211, 1233, 1233], "ζ = 3/2": [71, 71, 117, 117, 127, 169, 169, 177, 225, 256, 256, 270, 270, 290, 357, 357, 415, 437, 598, 598, 626, 626, 744, 757, 943, 946, 1215, 1215, 1229, 1229]}}, "density_of_states": {"bin_width_cm-1": 100, "percent_of_modes": [10, 13, 22, 12, 3, 4, 9, 7, 0, 7, 0, 0, 11, 2]}, "mean_frequency_cm-1": 498, "mean_frequency_by_element_cm-1": {"Bi": 92, "Fe": 247, "B": 885, "O": 478}, "debye_temperature_of_the_mean_frequency_K": 955, "widest_gap_cm-1": 262, "branch_groups": [{"branches": 18, "range_cm-1": [0, 446], "kinetic_energy_percent": {"O": 60, "Bi": 17, "Fe": 16}}, {"branches": 4, "range_cm-1": [573, 641], "kinetic_energy_percent": {"O": 90}}, {"branches": 2, "range_cm-1": [711, 757], "kinetic_energy_percent": {"B": 73, "O": 27}}, {"branches": 2, "range_cm-1": [936, 946], "kinetic_energy_percent": {"O": 99}}, {"branches": 4, "range_cm-1": [1208, 1336], "kinetic_energy_percent": {"B": 74, "O": 26}}], "zero_point_energy_meV_per_atom": 92.6, "vibrational_free_energy_meV_per_atom": {"50 K": 92, "100 K": 91, "200 K": 82, "298 K": 68, "600 K": -9, "1000 K": -161}, "vibrational_entropy_J_per_K_mol_atoms": {"50 K": 1.3, "100 K": 4.6, "200 K": 11.5, "298 K": 17.3, "600 K": 30.6, "1000 K": 42.1}, "isochoric_heat_capacity_J_per_K_mol_atoms": {"50 K": 2.7, "100 K": 7.1, "200 K": 12.9, "298 K": 16.3, "600 K": 21.4, "1000 K": 23.4}, "isochoric_specific_heat_at_298_K_J_per_g_K": 0.427, "mean_on_site_force_constant_N_per_m": {"Bi": 151, "Fe": 238, "B": 598, "O": 306}, "rms_displacement_along_one_axis_at_298_K_Å": {"Bi": 0.078, "Fe": 0.068, "B": 0.074, "O": 0.088}, "rms_displacement_along_one_axis_at_0_K_Å": {"Bi": 0.032, "Fe": 0.039, "B": 0.052, "O": 0.058}, "rms_displacement_by_axis_at_298_K_Å": {"Bi": {"c": 0.08, "perpendicular to c": 0.077}, "Fe": {"c": 0.073, "perpendicular to c": 0.065}, "B": {"c": 0.083, "perpendicular to c": 0.069}, "O": {"c": 0.104, "perpendicular to c": 0.079}}}, "ground_state": {"method": "r²SCAN+U", "program": "dft", "energy_above_hull_meV_per_atom": 11, "magnetic_order": "antiferromagnetic"}, "notes_on_the_results": {"notes": ["The zone's boundary is listed only where a wave doubles the cell. The softest mode there has 67% of its kinetic energy on Bi, 19% on O and 11% on Fe, and moves the atoms mostly perpendicular to c.", "The forces are those of its calculated antiferromagnetic order at 0 K."]}, "run_times": {"this_property": ["r²SCAN+U single point, 151 runs (spin-polarised): from 11 s (20 atoms, 128 k-points) to 59 s (40 atoms, 64 k-points) on 16 vCPUs (AMD EPYC), summing to 71 min.", "PBEsol+U single point (20 atoms, 40 k-points, spin-polarised): 12 s on 4 vCPUs (AMD EPYC).", "PBEsol+U single point (20 atoms, 192 k-points, spin-polarised): 17 s on 16 vCPUs (AMD EPYC).", "PBEsol+U relaxation (20 atoms, 40 k-points, spin-polarised, 5 steps): 11 s on 16 vCPUs (AMD EPYC).", "PBEsol+U single point with band energies, 2 runs (20 atoms, 192 k-points, spin-polarised): 19 s (bands at 46 k-points) and 30 s (bands at 186 k-points) on 16 vCPUs (AMD EPYC).", "PBEsol+U DFPT permittivity and Born charges with their ground state (20 atoms, 80 k-points, further k-points of its own for the field's response, spin-polarised): 45 s on 16 vCPUs (AMD EPYC).", "phonopy, phonon spectrum and thermal properties from given force constants (10 atoms): 6 s on 4 vCPUs (AMD EPYC).", "phonopy, phonon density of states from given force constants (10 atoms): 4 s on 4 vCPUs (AMD EPYC).", "phonopy, phonon dispersion from given force constants (10 atoms): 2 s on 4 vCPUs (AMD EPYC).", "Together these used 19 vCPU-hours."]}}